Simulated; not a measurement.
{"series": "O going under tetragonal WSi₂(112)", "what_changes": "the coverage", "about": "These values are gathered from the members' own records, and the series may have further members that aren't given here. A pair of members is compared in the methods that have both. The methods disagree on it if two put it in opposite orders, each by more than any stated margin, and it's otherwise too close to tell if one is within that margin. Signs are counted likewise. A percentage is null where the mean size is within the margin. Agreement between methods doesn't show that they're right.", "quantities": [{"quantity": "the shallow state's energy over that on the face, in eV", "methods_and_checks": ["Plane-wave PAW DFT in VASP 6.6.1, with its usual datasets at 450 eV. rev-vdW-DF2 made the structures, from the proposals of the learned potential PET-MAD. RPBE, BEEF-vdW and r²SCAN+rVV10 are single points on those, with all lengths scaled to each one's own lattice. The face is an ideal one, in a small cell with no other defect, and energies are electronic unless they say otherwise. The shallow zone is the first 2 to 3 Å under the face, and the deep one the next as many. The values are for one atom going under, while any others stay on the face. Our check against measurements, mostly quoted ones, had only lone atoms in pure metals, with no halogen and only two on a lattice site. It added the interstitials' zero-point energies. For the deepest H's energy against the enthalpy of solution in the bulk, in 14 cases (H), rev-vdW-DF2 was off by a mean 0.11 eV (24% of their mean size), and by 21% in the changes between them, which met our mark. The first figure is 42% in RPBE, 52% in BEEF-vdW and 23% in r²SCAN+rVV10. For the face's state against the deepest, beside the enthalpy of segregation, in 15 cases (C, S, Si and H), rev-vdW-DF2 was off by a mean 0.29 eV (23% of their mean size), and by 56% in the changes between them, which missed our mark. The first figure is 25% in RPBE, 25% in BEEF-vdW and 30% in r²SCAN+rVV10. Those on a lattice site were off by 0.70 eV (50%) and 0.75 eV (79%), against measurements that we had marked beforehand as weak. For the barriers against measured ones, most of which are of diffusion in the bulk and were set beside the inner hop's, in 15 cases (C, H, N and O), rev-vdW-DF2 was off by a mean 0.24 eV (18% of their mean size), and by 34% in the changes between them, which missed our mark. The first figure is 17% in RPBE, 19% in BEEF-vdW and 19% in r²SCAN+rVV10."], "members": [{"member": "1.2 on each nm²", "note": "The shallow state has one of the film's atoms 1.2 Å off its site, so its energy includes that rearrangement.", "rev-vdW-DF2": 2.64, "RPBE": 2.95, "BEEF-vdW": 2.86, "r²SCAN+rVV10": 3.14}, {"member": "4.8 on each nm²", "note": "The top before the shallow state isn't on PET-MAD's lowest route, which gave none in DFT, so it may be too high. Its highest saddle lay under one of the two states. The top before the shallow state is mainly a motion of other atoms than the one that goes in, so its prefactors are rough. The top before the deep state may be too high, as another route couldn't be settled in DFT. Its proposed saddle didn't converge.", "rev-vdW-DF2": 2.33, "RPBE": 2.53, "BEEF-vdW": 2.49, "r²SCAN+rVV10": 2.54}, {"member": "9.7 on each nm²", "note": "The layer has rebuilt the face, with one of the film's atoms 1.5 Å off its clean site. The film's sites are counted from that form, and other such forms may be lower. The shallow state isn't the lowest that was found. A structure with a further guest on another site lies 0.98 eV lower, in rev-vdW-DF2 on the structures' mesh, and such structures weren't sought for themselves.", "rev-vdW-DF2": 1.57, "RPBE": 1.86, "BEEF-vdW": 1.8, "r²SCAN+rVV10": 1.9}], "agreement": {"margin": 0.05, "all methods": {"on_each_member's_sign": {"agree": 3, "disagree": 0}, "on_each_pair's_order": {"agree": 3, "disagree": 0}}, "RPBE against rev-vdW-DF2": {"on_each_member's_sign": {"agree": 3, "disagree": 0}, "on_each_pair's_order": {"agree": 3, "disagree": 0}, "mean_difference": 0.267, "mean_absolute_difference_as_percent_of_the_mean_size": 12.2, "mean_absolute_difference_in_changes_between_members_as_percent_of_their_mean_size": 10.3}, "BEEF-vdW against rev-vdW-DF2": {"on_each_member's_sign": {"agree": 3, "disagree": 0}, "on_each_pair's_order": {"agree": 3, "disagree": 0}, "mean_difference": 0.203, "mean_absolute_difference_as_percent_of_the_mean_size": 9.3, "mean_absolute_difference_in_changes_between_members_as_percent_of_their_mean_size": 6.5}, "r²SCAN+rVV10 against rev-vdW-DF2": {"on_each_member's_sign": {"agree": 3, "disagree": 0}, "on_each_pair's_order": {"agree": 3, "disagree": 0}, "mean_difference": 0.347, "mean_absolute_difference_as_percent_of_the_mean_size": 15.9, "mean_absolute_difference_in_changes_between_members_as_percent_of_their_mean_size": 27.1}}}, {"quantity": "the deep state's energy over that on the face, in eV", "methods_and_checks": ["Plane-wave PAW DFT in VASP 6.6.1, with its usual datasets at 450 eV. rev-vdW-DF2 made the structures, from the proposals of the learned potential PET-MAD. RPBE, BEEF-vdW and r²SCAN+rVV10 are single points on those, with all lengths scaled to each one's own lattice. The face is an ideal one, in a small cell with no other defect, and energies are electronic unless they say otherwise. The shallow zone is the first 2 to 3 Å under the face, and the deep one the next as many. The values are for one atom going under, while any others stay on the face. Our check against measurements, mostly quoted ones, had only lone atoms in pure metals, with no halogen and only two on a lattice site. It added the interstitials' zero-point energies. For the deepest H's energy against the enthalpy of solution in the bulk, in 14 cases (H), rev-vdW-DF2 was off by a mean 0.11 eV (24% of their mean size), and by 21% in the changes between them, which met our mark. The first figure is 42% in RPBE, 52% in BEEF-vdW and 23% in r²SCAN+rVV10. For the face's state against the deepest, beside the enthalpy of segregation, in 15 cases (C, S, Si and H), rev-vdW-DF2 was off by a mean 0.29 eV (23% of their mean size), and by 56% in the changes between them, which missed our mark. The first figure is 25% in RPBE, 25% in BEEF-vdW and 30% in r²SCAN+rVV10. Those on a lattice site were off by 0.70 eV (50%) and 0.75 eV (79%), against measurements that we had marked beforehand as weak. For the barriers against measured ones, most of which are of diffusion in the bulk and were set beside the inner hop's, in 15 cases (C, H, N and O), rev-vdW-DF2 was off by a mean 0.24 eV (18% of their mean size), and by 34% in the changes between them, which missed our mark. The first figure is 17% in RPBE, 19% in BEEF-vdW and 19% in r²SCAN+rVV10."], "members": [{"member": "1.2 on each nm²", "note": "The shallow state has one of the film's atoms 1.2 Å off its site, so its energy includes that rearrangement.", "rev-vdW-DF2": 3.53, "RPBE": 3.84, "BEEF-vdW": 3.87, "r²SCAN+rVV10": 4.02}, {"member": "4.8 on each nm²", "note": "The top before the shallow state isn't on PET-MAD's lowest route, which gave none in DFT, so it may be too high. Its highest saddle lay under one of the two states. The top before the shallow state is mainly a motion of other atoms than the one that goes in, so its prefactors are rough. The top before the deep state may be too high, as another route couldn't be settled in DFT. Its proposed saddle didn't converge.", "rev-vdW-DF2": 4.05, "RPBE": 4.34, "BEEF-vdW": 4.38, "r²SCAN+rVV10": 4.54}, {"member": "9.7 on each nm²", "note": "The layer has rebuilt the face, with one of the film's atoms 1.5 Å off its clean site. The film's sites are counted from that form, and other such forms may be lower. The shallow state isn't the lowest that was found. A structure with a further guest on another site lies 0.98 eV lower, in rev-vdW-DF2 on the structures' mesh, and such structures weren't sought for themselves.", "rev-vdW-DF2": 4.12, "RPBE": 4.41, "BEEF-vdW": 4.52, "r²SCAN+rVV10": 4.67}], "agreement": {"margin": 0.05, "all methods": {"on_each_member's_sign": {"agree": 3, "disagree": 0}, "on_each_pair's_order": {"agree": 3, "disagree": 0}}, "RPBE against rev-vdW-DF2": {"on_each_member's_sign": {"agree": 3, "disagree": 0}, "on_each_pair's_order": {"agree": 3, "disagree": 0}, "mean_difference": 0.297, "mean_absolute_difference_as_percent_of_the_mean_size": 7.6, "mean_absolute_difference_in_changes_between_members_as_percent_of_their_mean_size": 3.4}, "BEEF-vdW against rev-vdW-DF2": {"on_each_member's_sign": {"agree": 3, "disagree": 0}, "on_each_pair's_order": {"agree": 3, "disagree": 0}, "mean_difference": 0.357, "mean_absolute_difference_as_percent_of_the_mean_size": 9.1, "mean_absolute_difference_in_changes_between_members_as_percent_of_their_mean_size": 11.9}, "r²SCAN+rVV10 against rev-vdW-DF2": {"on_each_member's_sign": {"agree": 3, "disagree": 0}, "on_each_pair's_order": {"agree": 3, "disagree": 0}, "mean_difference": 0.51, "mean_absolute_difference_as_percent_of_the_mean_size": 13.1, "mean_absolute_difference_in_changes_between_members_as_percent_of_their_mean_size": 10.2}}}, {"quantity": "the barrier from the face to the shallow state, in eV", "methods_and_checks": ["Plane-wave PAW DFT in VASP 6.6.1, with its usual datasets at 450 eV. rev-vdW-DF2 made the structures, from the proposals of the learned potential PET-MAD. RPBE, BEEF-vdW and r²SCAN+rVV10 are single points on those, with all lengths scaled to each one's own lattice. The face is an ideal one, in a small cell with no other defect, and energies are electronic unless they say otherwise. The shallow zone is the first 2 to 3 Å under the face, and the deep one the next as many. The values are for one atom going under, while any others stay on the face. Our check against measurements, mostly quoted ones, had only lone atoms in pure metals, with no halogen and only two on a lattice site. It added the interstitials' zero-point energies. For the deepest H's energy against the enthalpy of solution in the bulk, in 14 cases (H), rev-vdW-DF2 was off by a mean 0.11 eV (24% of their mean size), and by 21% in the changes between them, which met our mark. The first figure is 42% in RPBE, 52% in BEEF-vdW and 23% in r²SCAN+rVV10. For the face's state against the deepest, beside the enthalpy of segregation, in 15 cases (C, S, Si and H), rev-vdW-DF2 was off by a mean 0.29 eV (23% of their mean size), and by 56% in the changes between them, which missed our mark. The first figure is 25% in RPBE, 25% in BEEF-vdW and 30% in r²SCAN+rVV10. Those on a lattice site were off by 0.70 eV (50%) and 0.75 eV (79%), against measurements that we had marked beforehand as weak. For the barriers against measured ones, most of which are of diffusion in the bulk and were set beside the inner hop's, in 15 cases (C, H, N and O), rev-vdW-DF2 was off by a mean 0.24 eV (18% of their mean size), and by 34% in the changes between them, which missed our mark. The first figure is 17% in RPBE, 19% in BEEF-vdW and 19% in r²SCAN+rVV10."], "members": [{"member": "1.2 on each nm²", "note": "The shallow state has one of the film's atoms 1.2 Å off its site, so its energy includes that rearrangement.", "rev-vdW-DF2": 2.66, "RPBE": 2.97, "BEEF-vdW": 2.87, "r²SCAN+rVV10": 3.16}, {"member": "9.7 on each nm²", "note": "The layer has rebuilt the face, with one of the film's atoms 1.5 Å off its clean site. The film's sites are counted from that form, and other such forms may be lower. The shallow state isn't the lowest that was found. A structure with a further guest on another site lies 0.98 eV lower, in rev-vdW-DF2 on the structures' mesh, and such structures weren't sought for themselves.", "rev-vdW-DF2": 1.72, "RPBE": 2.03, "BEEF-vdW": 1.97, "r²SCAN+rVV10": 2.11}], "agreement": {"margin": 0.05, "all methods": {"on_each_member's_sign": {"agree": 2, "disagree": 0}, "on_each_pair's_order": {"agree": 1, "disagree": 0}}, "RPBE against rev-vdW-DF2": {"on_each_member's_sign": {"agree": 2, "disagree": 0}, "on_each_pair's_order": {"agree": 1, "disagree": 0}, "mean_difference": 0.31, "mean_absolute_difference_as_percent_of_the_mean_size": 14.2, "mean_absolute_difference_in_changes_between_members_as_percent_of_their_mean_size": 0.0}, "BEEF-vdW against rev-vdW-DF2": {"on_each_member's_sign": {"agree": 2, "disagree": 0}, "on_each_pair's_order": {"agree": 1, "disagree": 0}, "mean_difference": 0.23, "mean_absolute_difference_as_percent_of_the_mean_size": 10.5, "mean_absolute_difference_in_changes_between_members_as_percent_of_their_mean_size": 4.3}, "r²SCAN+rVV10 against rev-vdW-DF2": {"on_each_member's_sign": {"agree": 2, "disagree": 0}, "on_each_pair's_order": {"agree": 1, "disagree": 0}, "mean_difference": 0.445, "mean_absolute_difference_as_percent_of_the_mean_size": 20.3, "mean_absolute_difference_in_changes_between_members_as_percent_of_their_mean_size": 11.7}}}]}